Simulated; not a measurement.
{"formula": "MgNi3C", "space_group": "Pm-3m", "property": "sound speeds, the Debye temperature, and rough estimates of the thermal conductivity", "method": {"name": "Christoffel's equation for sound, starting from the crystal as relaxed in optB86b-vdW", "program": "VASP 6.6.1", "run_in": "optB86b-vdW", "by_quantity": ["Debye temperature, longitudinal speed of sound, transverse speed of sound: optB86b-vdW, from the elastic constants"], "in_general": "The elastic constants, from strained cells in the ground state's own method, give the speeds and the Debye temperature. Cahill's model gives the conductivity of a glass, and Slack's formula a rough one for the crystal, with no scattering calculated and the anharmonicity guessed from Poisson's ratio. In our test on 51 measured crystals, with r²SCAN's elastic constants, Slack's was typically off by a factor of 2.6, either way. The ground state's own program gives the stresses. Our own scripts fit the elastic constants to them, and apply the published formulas."}, "structure": {"cell": {"a": 3.798}, "sites": [["Mg", "1a", 0, 0, 0], ["Ni", "3c", 0, 0.5, 0.5], ["C", "1b", 0.5, 0.5, 0.5]], "relaxed_in": "optB86b-vdW", "starting_structure": "a calculated one from the Materials Project"}, "values": {"longitudinal_sound_speed_of_a_polycrystal_in_km/s": 6.32, "shear_sound_speed_of_a_polycrystal_in_km/s": 2.95, "Debye_mean_of_the_sound_speeds_in_km/s": 3.22, "highest_sound_speed_in_any_direction_in_km/s": 7.14, "lowest_sound_speed_in_any_direction_in_km/s": 2.31, "acoustic_impedance_of_a_polycrystal_in_MRayl": 40.7, "Debye_temperature_from_the_elastic_constants_in_K": 432, "least_lattice_thermal_conductivity_at_300_K_by_Cahill's_model_in_W/(m_K)": 1.15, "lattice_thermal_conductivity_at_300_K_by_Slack's_formula_in_W/(m_K)": null}, "notes_on_the_results": {"notes": ["Sound, from the elastic constants by VASP's optB86b-vdW: in a polycrystal 6.32 km/s lengthwise and 2.95 in shear, from a bulk modulus of 182 GPa, a shear modulus of 56.0 GPa and a density of 6.44 g/cm³. Its acoustic impedance is 40.7 MRayl.", "The three waves' speeds in km/s are 7.14, 2.31 and 2.31 along a. Over all directions they range from 2.31 to 7.14.", "Debye temperature: 432 K, from a mean speed of 3.22 km/s, which is over the single crystal's directions and weights the slowest waves most.", "Cahill's model gives 1.15 W/(m K) at 300 K for the conductivity that its lattice would have as a glass, which is roughly the least that it could have.", "In optB86b-vdW it is a metal, whose electrons carry and scatter heat, so Slack's estimate is left out."]}, "run_times": {"this_calculation": ["The learned potential PET-OMat, finite-difference Hessian to precondition DFT's relaxation, 2 runs (5 atoms): 1 s each on 4 vCPUs (AMD EPYC).", "VASP, optB86b-vdW relaxation in a fixed cell for the elastic constants, 2 runs (5 atoms, 18×18×18 k-mesh, 1 step): 5.4 to 6.1 min each on 16 vCPUs.", "Together these used 3.1 vCPU-hours."]}}